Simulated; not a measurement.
{"formula": "TiNb2", "space_group": "C2/m", "property": "optical response and colour of a metal", "method": {"name": "r²SCAN", "program": "dft", "known_error": "In our tests on 21 metals, its reflectance near 633 nm missed the measured one by 4 percentage points in the median, but by 19 to 28 in copper, TiN and AuAl₂, and in an earlier test by 38 in VN."}, "notes": ["The spectrum is that of independent particles, without local fields or spin–orbit coupling. The free electrons' damping isn't calculated, but taken as 0.1 eV. The transitions between bands are smeared by 0.1 eV, and their lifetimes, which would smooth peaks and dips, are left out.", "A reflectance is a flat surface's at normal incidence, and the colour is that of its mirror reflection in daylight. They and ε are means over polarisations. The film is free-standing and has that mean ε, and the sunlight is AM1.5G. The sphere is far smaller than the wavelength, and a value for a range is a mean over photon energy.", "The lowest plasmon is taken as the first energy at which ε₁ rises through zero with an ε₂ under 2, or under 5 if that zero is sharp. The strongest peak of energy loss can lie far higher. Over 8 eV ε₁ often grazes zero, so the plasmon can be many eV wide, and another zero could have counted. Its energy hasn't been tested against measurement."], "values": {"unscreened_plasma_energy_of_free_electrons_eV": 4.83, "least_unscreened_plasma_energy_over_polarisations_eV": 3.75, "polarisation_of_plasmon_and_onset": "in the direction in which the crystal conducts best", "lowest_plasmon_eV": 10.85, "interband_onset_eV": null, "reflectance_percent": {"450 nm": 55, "550 nm": 59, "633 nm": 62, "650 nm": 63}, "permittivity_at_633_nm": {"ε1": -7.3, "ε2": 21}, "interband_ε2": {"0.5 eV": 163, "0.75 eV": 88, "1 eV": 50, "1.25 eV": 36, "1.5 eV": 28, "2 eV": 21, "3 eV": 17, "5 eV": 13}, "plasmonic_quality_−ε1/ε2_at_633_nm": 0.34, "colour_CIELAB": {"L*": 81, "a*": 1, "b*": 4, "C*": 4}, "sunlight_absorbed_by_an_opaque_piece_percent": 32, "daylight_through_a_10_nm_film_percent": 21, "width_of_hyperbolic_range_eV": 0.0, "absorption_of_a_small_sphere_in_water_um2_per_um3": {"400 to 700 nm": 14, "700 to 1350 nm": 3.5}, "mean_interband_ε2_from_800_to_2500_nm": 66}, "structure": {"cell": {"a": 13.285, "b": 3.349, "c": 4.786, "beta": 94.2}, "sites": [["Ti", "4i", 0.085, 0, 0.2137], ["Nb", "4i", 0.2449, 0, 0.7491], ["Nb", "4i", 0.4213, 0, 0.2757]], "relaxed_in": "r²SCAN", "starting_structure": "a calculated one from the Alexandria database"}, "ground_state": {"method": "r²SCAN", "program": "dft", "energy_above_hull_meV_per_atom": 53, "magnetic_order": "none"}, "notes_on_the_results": {"notes": ["The free electrons' plasma energy is 4.83 eV (5.6 along b, 5.0 at 19° from c and 3.8 at 15° from a). The plasmon is given for light polarised in the direction in which the crystal conducts best. That polarisation's ε₁ first rises through zero at 3.31 eV, but with an ε₂ of 16 that is too damped to count as a plasmon. The lowest zero that is sharp, or has little loss, is the plasmon at 10.85 eV.", "For light polarised in the direction in which the crystal conducts best, the ε₂ of the transitions between bands is already over 1 at 0.3 eV, the lowest energy that is looked at, so no onset is given. A clear window, in which it stays under 1 just above the plasmon, is looked for only where the plasmon lies under 5 eV.", "At 633 nm, depending on the polarisation, the reflectance runs from 59 to 66%, a contrast of 7 points.", "The absorption of a small sphere of it in water has no strong, clear peak between 0.5 and 5 eV, but rises to 35 μm² per μm³ by 5 eV. The sphere's plasmon needs ε₁ near −3.5 and a small ε₂.", "From 3.61 eV to 4.12 eV, ε₁ is negative for one polarisation and positive for another, and that is the widest of several such stretches. But to count as hyperbolic it has to be larger in size than ε₂ in both, and no such range is 0.05 eV wide. Within that stretch it comes nearest at 3.92 eV, where ε is −1.2 + 18i at 16° from a and 0.46 + 15i at 12° from c."]}, "run_times": {"this_property": ["r²SCAN single point with independent-particle optics (6 atoms, 640 k-points, 320-point k-mesh for the optics, 102 bands, k·p interpolation between the k-points): 83 s on 4 vCPUs (AMD EPYC)."]}}